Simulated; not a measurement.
{"formula": "C2H12F6N2O6P2U2", "space_group": "P-1", "property": "lattice thermal conductivity", "of": {"temperature_K": 300}, "method": {"name": "the phonons' Boltzmann equation with three-phonon, four-phonon and isotope scattering but none by spins, and wave-like tunnelling between branches, on forces from r²SCAN+rVV10", "program": "The DFT code, phono3py 4.13 and FourPhonon 1.3, with our own scripts for the force constants", "known_error": "In our tests near 300 K, some in PBEsol, crystals that were too anharmonic for this method or had imaginary modes came out at 0.3 to 4 times the measured value."}, "notes": ["The forces are those of the ferromagnetic state that was calculated, at 0 K. Heat that the spins carry is left out, and so is their scattering of phonons. That scattering would lower the lattice's part, above all where the spins are disordered. In our test at 300 K, MnF₂, MnO and MnTe, and NiO and Fe₂O₃ with a U, came out at 0.7 to 1.4 times their measured conductivities, but Cr₂O₃ at 3.4 times.", "An element's sites are numbered in the order in which the structure lists them.", "Wavevectors q are in the reciprocal axes of the conventional cell.", "The vibrations are calculated without spin–orbit coupling, which can shift them with such heavy atoms.", "The remaining notes are on the crystal's structure and ground state.", "A partly filled 5f shell has several states in r²SCAN, and a calculation can end in one that is up to 0.1 eV per atom above the lowest, with another gap and another ranking of the magnetic orders.", "The ground state's moments on uranium are the spins alone, without the orbital moments that spin–orbit coupling brings. The real moments on uranium, and their order, may be quite different, or they may vanish.", "r²SCAN puts the filled 5f levels of uranium too high and the empty ones too low, so the real gap may be much wider than r²SCAN's.", "With spin–orbit coupling a gap in r²SCAN+rVV10 is usually too narrow, so it needn't be nearer the real one than the gap without.", "r²SCAN+rVV10 can choose the wrong magnetic order, or give one to a crystal that really has none."], "caution": "Some of these results are doubtful; see the notes after them.", "values": {"conductivity_W_per_m_K": null}, "structure": {"cell": {"a": 6.305, "b": 7.205, "c": 7.768, "alpha": 90.41, "beta": 106.42, "gamma": 110.98}, "sites": [["N", "2i", 0.0955, 0.4336, 0.3087], ["H", "2i", -0.05, 0.2752, 0.4973], ["H", "2i", 0.0135, 0.3168, 0.2067], ["H", "2i", 0.1192, 0.5663, 0.2529], ["H", "2i", 0.2323, 0.6141, 0.6502], ["H", "2i", 0.2639, 0.4394, 0.3755], ["H", "2i", 0.3766, 0.1069, 0.4382], ["U", "2i", 0.4126, 0.2249, 0.8939], ["C", "2i", 0.0522, 0.5921, 0.5683], ["P", "2i", 0.2315, 0.0023, 0.2676], ["O", "2i", 0.0232, 0.0787, 0.7214], ["O", "2i", 0.2634, 0.156, 0.1329], ["O", "2i", 0.3115, 0.8321, 0.2356], ["F", "2i", 0.2805, 0.4904, 0.9556], ["F", "2i", 0.3128, 0.879, 0.8835], ["F", "2i", 0.4185, 0.3893, 0.6597]], "relaxed_in": "r²SCAN+rVV10", "starting_structure": "a measured one from the Crystallography Open Database"}, "ground_state": {"method": "r²SCAN+rVV10", "program": "dft", "energy_above_hull_meV_per_atom": 40, "magnetic_order": "ferromagnetic", "kind_of_order_is_decided_in_this_method": false}, "notes_on_the_results": {"notes": ["The conductivity isn't settled, since the calculation gives its phonons a mean width of 36.0% of their frequencies, counting none as over 100%, which is too wide for the method, whose limit is 8%. That width may be the method's error, since the crystal has stiff bonds, with phonons up to 3416 cm⁻¹, and where such bonds swing, as in a molecular ion, this method can overstate four-phonon scattering. Without four-phonon scattering, whose calculated rates are unsure once they are so high, the mean width would be 5.7%. The fitted force constants give no imaginary phonon.", "The mesh of phonons is too coarse for it. Much of the heat would pass by tunnelling between modes, which this method overestimates in a crystal of weakly bound layers, chains or molecules. The solution itself came to 1.33 W/(m K), as a mean over directions. That and the figures below may be far off, and count as no values. In our tests, crystals that were too anharmonic mostly came out at 0.4 to 0.9 times their measured conductivities, but CuI at 4 times. The force constants were fitted to the forces in 142 randomly displaced supercells, with Born charges found by perturbation theory with PBEsol+U, on the crystal as relaxed in that, with a U of 4 eV on uranium.", "By direction, the solution came to 1.28 W/(m K) along a, 1.55 along b and 1.08 along c, and its principal values are 0.96, 1.35 and 1.67. The lowest lies 25° from c. The lowest isn't settled, since much of it is tunnelling between modes, which this method overestimates across weakly bound layers or chains.", "The heat capacity is 2.20 MJ/(m³ K). In displacements as large as classical thermal motion's, the cubic forces are 15% of the harmonic ones. The strongest bonds set that figure, which says little of a loosely held atom. Over all the modes, most of which carry little heat, the phonons' widths are on average 36.0% of their frequencies, and would be 5.7% without four-phonon scattering. Four-phonon collisions make 60% of the scattering of those that carry the heat.", "Half of the heat is carried by phonons below 37 cm⁻¹, and nine tenths below 379, in a spectrum that reaches 3416 and whose widest gap runs from 1656 to 2474. Half is carried by free paths of over 3.0 nm, in modes that hold 0.57% of the heat capacity. Half is carried by phonons that are faster than 2.1 km/s, and half by those that live longer than 1.5 ps. These medians follow whichever modes still carry the heat, so more scattering can raise them.", "By frequency, in steps of 100 cm⁻¹ from zero, the shares of the heat are 77, 7, 6, 1, 4 and 2%, with 3% above 600. By branch, counted from the lowest at each wavevector, the first 6 carry 24, 26, 23, 2, 0 and 0%, and the other 90 together 25%.", "These are the 8 modes with the largest shares of the heat on this mesh of 175 wavevectors, each with its number of equivalent wavevectors, its frequency, speed and lifetime, and their joint share: branch 2 at q = (0, 1/5, 0), ×2, 24 cm⁻¹, 2.5 km/s, 8.5 ps, 8.0%; branch 1 at q = (0, 1/5, 0), ×2, 22 cm⁻¹, 2.2 km/s, 8.0 ps, 5.8%; branch 3 at q = (0, 0, 1/5), ×2, 28 cm⁻¹, 3.0 km/s, 3.3 ps, 4.0%; branch 3 at q = (0, 1/5, −1/5), ×2, 50 cm⁻¹, 2.4 km/s, 3.9 ps, 3.0%; branch 3 at q = (0, 1/5, 0), ×2, 42 cm⁻¹, 3.2 km/s, 1.9 ps, 2.9%; branch 2 at q = (0, 0, 1/5), ×2, 20 cm⁻¹, 2.2 km/s, 3.5 ps, 2.3%; branch 2 at q = (1/7, −1/5, 0), ×2, 25 cm⁻¹, 2.3 km/s, 2.9 ps, 2.3%; branch 1 at q = (0, 1/5, −1/5), ×2, 21 cm⁻¹, 1.8 km/s, 5.1 ps, 2.3%. The modes nearest Γ also stand for the longer waves that the mesh misses, so their shares, and those of the lowest frequencies, depend on the mesh. The four-phonon rates are sampled at random, so the lifetime and share of a mode that is scattered mostly that way can be far off.", "It would be 36% higher without four-phonon scattering, the same with one isotope of each element, and the same by relaxation times. Tunnelling between modes gives 85% of it, or 1.1 W/(m K), which is left out of the shares of the heat above. Our own correction for the longest sound waves, which phono3py's mesh samples poorly, gives 3% of the conductivity. In grains of 100 nm, whose walls scatter every phonon, it is 1.32 W/(m K), or 99% as much. That includes 1.1 W/(m K) of tunnelling, which was calculated again with the walls' scattering added to the modes' widths. Of the heat in those grains, tunnelling aside, half is carried below 39 cm⁻¹ and nine tenths below 411, and the lowest three branches carry 71%. Tunnelling isn't calculated again for the mean values without four-phonon scattering and with one isotope of each element, but is held at 1.1 W/(m K).", "By the fitted force constants, the lowest optical mode at Γ is 64 cm⁻¹, with 44% of its kinetic energy on O (33% on O3), 21% on F (15% on F2), 17% on U and 13% on P; and the lowest mode of the waves that double the cell, at q = (0, 0, 1/2), is 23 cm⁻¹, moving the atoms mostly along a, with 63% of its kinetic energy on U, 14% on F and 11% on O. Under 40 cm⁻¹ the fit can be off by tens of cm⁻¹, and can hide a weak instability. A mode can be low because its atoms are heavy, so these shares needn't show which atom is held most loosely.", "At 300 K its phonons are strongly damped. Heat then also shifts their frequencies, which is left out, and can change the value by a third or more. The widths and the four-phonon share may be too high, and the conductivity too low, since the crystal has stiff bonds, with phonons up to 3416 cm⁻¹, and where such bonds swing, as in a molecular ion, this method can overstate four-phonon scattering. Hydrogen's zero-point motion is large, and its effect on the force constants is left out. In our test, r²SCAN gave LiH 1.5 times its measured conductivity, and NaH 3 times a pressed pellet's.", "Its harmonic spectrum, by frozen waves, isn't settled, since shifts of the atoms by about 0.003 Å changed the energy or the moments by more than harmonic forces allow. So its stability isn't known, and the same may have spoilt the numbers here.", "The remaining notes are on the crystal's structure and ground state.", "The magnetic order is undecided, since the lowest states are too close to rank with confidence.", "The gap depends on the order: in r²SCAN+rVV10 and on the same k-points, another state, with opposed spins and no net moment, has a gap that is 0.05 eV wider."]}, "run_times": {"this_property": ["Drawing of randomly displaced supercells: 5 s on 4 vCPUs (AMD EPYC).", "r²SCAN+rVV10 single point, 146 runs (spin-polarised): from 36 s (96 atoms, 9 k-points) to 5.2 min (160 atoms, 12 k-points) on 16 vCPUs, summing to 4.5 h.", "PBEsol+U single point, 2 runs (32 atoms, 36 k-points, spin-polarised): 20 to 78 s each on 16 vCPUs (Intel Xeon).", "PBEsol+U search for the lowest filling of the orbitals (32 atoms, 12 k-points, spin-polarised, light settings): 90 s on 4 vCPUs (Intel Xeon).", "PBEsol+U relaxation, unconverged (32 atoms, 36 k-points, spin-polarised, 30 steps): 20 min on 16 vCPUs (Intel Xeon).", "PBEsol+U relaxation, 2 runs (32 atoms, spin-polarised): 3.9 min (120 k-points, 2 steps) and 5.6 min (36 k-points, 8 steps) on 16 vCPUs (Intel Xeon).", "PBEsol+U single point with band energies, 3 runs (32 atoms, 120 k-points, spin-polarised): from 33 s (bands at 15 k-points) to 51 s (bands at 38 k-points) on 16 vCPUs, summing to 2.0 min.", "PBEsol+U DFPT permittivity and Born charges with their ground state (32 atoms, 36 k-points, spin-polarised): 12 min on 16 vCPUs (Intel Xeon).", "phono3py and FourPhonon, phonon Boltzmann transport with three-phonon scattering and randomly sampled four-phonon processes, after a fit of force constants to given forces (32 atoms, 175 three-phonon q-points): 26 min on 32 vCPUs (Intel Xeon).", "Together these used 98 vCPU-hours."]}}